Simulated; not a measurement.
{"material": "amorphous Al₂Sn₂O₇ on AlGaAs₂", "family": "amorphous insulators on silicon, germanium and other cubic channels", "design": {"channel": "AlGaAs2", "host": "Sn", "guest": "Al", "share": 0.5, "nitrogen": 0}, "what": "one periodic stack of amorphous Al₂Sn₂O₇ and AlGaAs₂(001), with two interfaces", "formula": "Al50Ga24Sn26As40O103", "method": "A stack is periodic, with two abrupt interfaces on AlGaAs₂(001), and has no native oxide, interlayer, hydrogen or fixed charge. Both of the channel's faces end in Al and Ga. The insulator has just enough extra anions to take the electrons of the faces' cut bonds. The channel is an unstrained, ordered cell of eight atoms, and not a random alloy. The insulator was melted and quenched between the faces by the learned potential PET-MAD, with every mass set to 25 u, under restraints that keep the channel whole, its back bonds free of anions, the anions apart and the film unpolarised. Then r²SCAN relaxed it for up to about eight steps at one k-point, with the channel's inner planes held, and lined up the two sides by the potentials at their atoms. The insulator's edges are medians over 6 cells of the glass alone, which PET-MAD quenched and r²SCAN relaxed. They are from PBE0 with 1/ε∞ of exact exchange, in one snapshot of PET-MAD's zero-point and 300 K vibrations. The channel's edges are HSE06's at r²SCAN's lattice, with the valence edge raised as spin–orbit coupling raises r²SCAN's. The code is our DFT code, but for the channel's lattice and spin–orbit shift and the glass's ε∞, which are VASP's.", "check_against_measurements": {"summary": "This method failed its check, against internal photoemission from one group on 12 channels and photoemission from seven groups on silicon. Between channels, a change in the insulator's conduction edge over the channel's valence edge was 0.68 eV off (root mean square), where 0.5 was allowed and predicting no change gives 0.70. A change of insulator was 0.69 eV off for electrons, against 0.64, and 0.87 for holes, against 0.92. Without silica, both were about twice as far off as predicting no change. Against internal photoemission, the conduction edges of insulators other than silica lay 0.5 eV too low on silicon, on average, and 0.5 eV too high on germanium. Barriers for holes were 0.7 eV too high on average, and Al₂O₃'s and HfO₂'s on silicon 0.9 to 2.3 eV too high. Nine of the alloy channels weren't compared, SiGe among them. The channel's gap, which the barrier for electrons subtracts, is unchecked, as are the density, the permittivity and the bonds.", "properties": {}}, "caveats": ["The potential feels no long-range field, and it sets where the ions near the interface end up, and so the interface's dipole. Melting eight pairs again in r²SCAN moved their mean barriers by up to 0.7 eV, and the standard errors leave that out.", "A stack has a gap if r²SCAN gives it over 0.3 eV at its one k-point. The others are averaged in, and the mean is unsound if they are the majority.", "By our own rule, a cell is partly crystallised if its cations' strongest Bragg peak is over half a perfect crystal's. Glassy ones have 0.15 to 0.4 of it, and some lie between.", "The hybrid's gaps of these glasses can miss those of real films by about 2 eV either way. Silica's is 9.9 eV against a measured 8.9 (Afanas'ev and Stesmans, 2000)."], "this_stack": {"electron_barrier_ev": null, "hole_barrier_ev": null, "r2scan_gap_at_one_k_point_ev": 0.089}, "mean_of_all_stacks": {"electron_barrier_ev": null, "hole_barrier_ev": null, "percent_with_a_gap": 0.0}, "partly_crystallised": false, "strongest_bragg_peak_of_the_cations": 0.199, "mean_atom_of_the_channel_faces": {"bonds_to_insulator_anions": 2.312, "bonds_to_insulator_cations": 0.375, "bonds_along_the_face": 0.0, "share_with_under_four_bonds": 0.0}, "largest_force_left_ev_angstrom": 0.083, "quench_ps": 14.4, "structure_from_learned_potential": {"lattice_angstrom": [[11.347, 0.0, 0.0], [0.0, 11.347, 0.0], [0.0, 0.0, 31.32]], "sites_fractional": [["Al", 0.0346, 0.0069, 0.4548], ["Ga", 0.2232, 0.2294, 0.4606], ["Al", 0.0261, 0.4959, 0.4532], ["Ga", 0.2926, 0.7617, 0.4461], ["Al", 0.4931, 0.9972, 0.4605], ["Ga", 0.7205, 0.2054, 0.4502], ["Al", 0.5334, 0.5115, 0.4591], ["Ga", 0.7427, 0.7373, 0.4373], ["As", 0.1236, 0.359, 0.4069], ["As", 0.3709, 0.1252, 0.4129], ["As", 0.134, 0.8683, 0.4079], ["As", 0.3923, 0.6141, 0.4042], ["As", 0.6256, 0.3673, 0.4088], ["As", 0.8804, 0.1095, 0.4099], ["As", 0.6221, 0.8856, 0.4054], ["As", 0.8888, 0.6132, 0.4053], ["Al", 0.9939, 0.2439, 0.3626], ["Ga", 0.253, 0.0035, 0.3639], ["Al", 0.0036, 0.7497, 0.3621], ["Ga", 0.2515, 0.4969, 0.3639], ["Al", 0.4941, 0.247, 0.3647], ["Ga", 0.7524, 0.9977, 0.3613], ["Al", 0.5018, 0.7522, 0.3615], ["Ga", 0.7497, 0.4939, 0.3627], ["As", 0.1246, 0.125, 0.317], ["As", 0.3754, 0.375, 0.317], ["As", 0.1246, 0.625, 0.317], ["As", 0.3754, 0.875, 0.317], ["As", 0.6246, 0.125, 0.317], ["As", 0.8754, 0.375, 0.317], ["As", 0.6246, 0.625, 0.317], ["As", 0.8754, 0.875, 0.317], ["Al", 0.0, 0.0, 0.2717], ["Ga", 0.25, 0.25, 0.2717], ["Al", 0.0, 0.5, 0.2717], ["Ga", 0.25, 0.75, 0.2717], ["Al", 0.5, 0.0, 0.2717], ["Ga", 0.75, 0.25, 0.2717], ["Al", 0.5, 0.5, 0.2717], ["Ga", 0.75, 0.75, 0.2717], ["As", 0.1246, 0.375, 0.2264], ["As", 0.3754, 0.125, 0.2264], ["As", 0.1246, 0.875, 0.2264], ["As", 0.3754, 0.625, 0.2264], ["As", 0.6246, 0.375, 0.2264], ["As", 0.8754, 0.125, 0.2264], ["As", 0.6246, 0.875, 0.2264], ["As", 0.8754, 0.625, 0.2264], ["Al", 0.0, 0.25, 0.1811], ["Ga", 0.25, 0.0, 0.1811], ["Al", 0.0, 0.75, 0.1811], ["Ga", 0.25, 0.5, 0.1811], ["Al", 0.5, 0.25, 0.1811], ["Ga", 0.75, 0.0, 0.1811], ["Al", 0.5, 0.75, 0.1811], ["Ga", 0.75, 0.5, 0.1811], ["As", 0.1246, 0.125, 0.1359], ["As", 0.3754, 0.375, 0.1359], ["As", 0.1246, 0.625, 0.1359], ["As", 0.3754, 0.875, 0.1359], ["As", 0.6246, 0.125, 0.1359], ["As", 0.8754, 0.375, 0.1359], ["As", 0.6246, 0.625, 0.1359], ["As", 0.8754, 0.875, 0.1359], ["Al", 0.9965, 0.0012, 0.0908], ["Ga", 0.2507, 0.2564, 0.0877], ["Al", 0.005, 0.4917, 0.0897], ["Ga", 0.248, 0.7542, 0.0898], ["Al", 0.4994, 0.9992, 0.09], ["Ga", 0.7461, 0.2586, 0.0881], ["Al", 0.4966, 0.5001, 0.0875], ["Ga", 0.751, 0.755, 0.0886], ["As", 0.1231, 0.3831, 0.035], ["As", 0.3865, 0.1365, 0.0489], ["As", 0.1103, 0.8693, 0.0448], ["As", 0.3715, 0.6389, 0.0416], ["As", 0.6128, 0.3688, 0.0416], ["As", 0.8876, 0.1356, 0.0446], ["As", 0.6277, 0.8854, 0.0401], ["As", 0.8898, 0.6284, 0.0498], ["Al", 0.0318, 0.2159, 0.9902], ["Ga", 0.2406, 0.0157, 0.0165], ["Al", 0.9916, 0.7485, 0.9906], ["Ga", 0.2149, 0.5575, 0.9929], ["Al", 0.5421, 0.2589, 0.9582], ["Ga", 0.7326, 0.0532, 0.9997], ["Al", 0.5309, 0.73, 0.9958], ["Ga", 0.74, 0.5196, 0.0138], ["Al", 0.6908, 0.675, 0.5181], ["O", 0.8225, 0.3255, 0.5822], ["Sn", 0.4662, 0.4266, 0.547], ["O", 0.0822, 0.0627, 0.6718], ["O", 0.5358, 0.0785, 0.7246], ["Al", 0.3232, 0.0581, 0.834], ["O", 0.8528, 0.0713, 0.6274], ["O", 0.2378, 0.6333, 0.7922], ["Al", 0.6304, 0.7623, 0.7808], ["Sn", 0.4358, 0.4081, 0.6455], ["O", 0.9692, 0.7868, 0.6361], ["Sn", 0.3112, 0.1439, 0.9391], ["O", 0.5734, 0.7358, 0.5432], ["Al", 0.9406, 0.1209, 0.6693], ["Sn", 0.8943, 0.3315, 0.7171], ["O", 0.5514, 0.2831, 0.7705], ["O", 0.2342, 0.31, 0.5102], ["O", 0.7507, 0.7269, 0.6506], ["Al", 0.3155, 0.6221, 0.8971], ["O", 0.4837, 0.7376, 0.6772], ["O", 0.5973, 0.1177, 0.4748], ["O", 0.341, 0.9833, 0.9678], ["O", 0.6391, 0.629, 0.4662], ["O", 0.9393, 0.452, 0.4995], ["O", 0.1371, 0.0969, 0.4816], ["Al", 0.4599, 0.3667, 0.7405], ["Sn", 0.1228, 0.6452, 0.74], ["O", 0.8737, 0.9445, 0.6974], ["O", 0.3725, 0.8467, 0.5904], ["Sn", 0.8176, 0.8949, 0.6316], ["O", 0.4168, 0.7068, 0.8607], ["O", 0.9945, 0.9462, 0.5042], ["O", 0.0976, 0.6526, 0.9663], ["O", 0.757, 0.794, 0.895], ["Sn", 0.4272, 0.8186, 0.531], ["O", 0.8499, 0.5013, 0.8607], ["O", 0.4732, 0.1004, 0.8258], ["O", 0.5572, 0.4184, 0.601], ["Al", 0.4164, 0.1255, 0.6911], ["O", 0.1298, 0.8538, 0.8439], ["Al", 0.9153, 0.8467, 0.7387], ["O", 0.9502, 0.5261, 0.6085], ["O", 0.0085, 0.8615, 0.9396], ["O", 0.8762, 0.7001, 0.7246], ["O", 0.3649, 0.5705, 0.5583], ["O", 0.4213, 0.2802, 0.69], ["O", 0.6999, 0.0632, 0.7824], ["Al", 0.889, 0.3898, 0.627], ["Sn", 0.8068, 0.5774, 0.7647], ["Sn", 0.1656, 0.9654, 0.713], ["O", 0.0106, 0.1456, 0.8572], ["Sn", 0.7749, 0.4012, 0.5266], ["O", 0.9943, 0.5884, 0.7844], ["Al", 0.5601, 0.1375, 0.7798], ["O", 0.1264, 0.9277, 0.5802], ["Sn", 0.8257, 0.135, 0.5667], ["O", 0.3401, 0.5575, 0.6447], ["Al", 0.2923, 0.2502, 0.5565], ["Al", 0.6327, 0.7871, 0.6841], ["O", 0.8074, 0.4078, 0.7632], ["O", 0.6739, 0.853, 0.7361], ["Sn", 0.8708, 0.3827, 0.9116], ["O", 0.8082, 0.0014, 0.9477], ["O", 0.1529, 0.5251, 0.5553], ["O", 0.8322, 0.4632, 0.6743], ["O", 0.3664, 0.4789, 0.8706], ["Sn", 0.84, 0.1155, 0.9004], ["O", 0.2603, 0.2872, 0.9032], ["O", 0.2705, 0.7731, 0.9178], ["O", 0.7978, 0.7741, 0.4948], ["O", 0.2847, 0.678, 0.7128], ["O", 0.6898, 0.0554, 0.8678], ["Al", 0.8489, 0.8561, 0.9351], ["O", 0.3987, 0.485, 0.4879], ["O", 0.2308, 0.1801, 0.8195], ["Sn", 0.5797, 0.7806, 0.885], ["O", 0.4196, 0.857, 0.4638], ["Al", 0.6313, 0.5229, 0.9346], ["O", 0.7745, 0.4741, 0.9517], ["O", 0.0759, 0.8225, 0.7373], ["O", 0.485, 0.1648, 0.9148], ["O", 0.1374, 0.5754, 0.4755], ["O", 0.4893, 0.778, 0.9443], ["O", 0.3129, 0.5313, 0.9443], ["O", 0.1437, 0.409, 0.8217], ["Sn", 0.7097, 0.0233, 0.7178], ["O", 0.2346, 0.1093, 0.5653], ["O", 0.9532, 0.6883, 0.8735], ["O", 0.6585, 0.1221, 0.5674], ["O", 0.9572, 0.2778, 0.6568], ["O", 0.9899, 0.1477, 0.5548], ["O", 0.1581, 0.1289, 0.9769], ["O", 0.777, 0.267, 0.8816], ["Sn", 0.2804, 0.9844, 0.6104], ["Sn", 0.1849, 0.215, 0.7582], ["Sn", 0.9045, 0.6316, 0.6631], ["O", 0.4694, 0.7534, 0.7748], ["Sn", 0.0268, 0.5394, 0.8464], ["O", 0.6181, 0.6076, 0.982], ["O", 0.4512, 0.5049, 0.7765], ["O", 0.4677, 0.9964, 0.5199], ["Al", 0.9003, 0.8452, 0.5277], ["O", 0.3042, 0.3489, 0.7604], ["O", 0.6605, 0.9348, 0.6607], ["Sn", 0.0245, 0.983, 0.823], ["O", 0.6328, 0.8571, 0.8262], ["O", 0.6434, 0.6097, 0.8881], ["Sn", 0.3106, 0.4678, 0.8108], ["O", 0.4839, 0.9304, 0.8887], ["O", 0.8829, 0.9095, 0.7885], ["O", 0.6444, 0.6407, 0.7398], ["O", 0.7914, 0.5738, 0.5435], ["O", 0.0546, 0.5698, 0.6897], ["Al", 0.2543, 0.5493, 0.5978], ["O", 0.8247, 0.9174, 0.5682], ["O", 0.9992, 0.7384, 0.5514], ["O", 0.2873, 0.7246, 0.5052], ["O", 0.2862, 0.099, 0.724], ["O", 0.0869, 0.053, 0.7659], ["O", 0.0387, 0.4069, 0.8935], ["Sn", 0.9856, 0.5652, 0.5467], ["O", 0.5376, 0.402, 0.9299], ["Al", 0.2628, 0.5657, 0.5104], ["O", 0.1724, 0.6182, 0.8724], ["O", 0.7503, 0.6769, 0.8117], ["O", 0.2835, 0.0335, 0.8878], ["O", 0.842, 0.7653, 0.9785], ["Al", 0.5481, 0.1272, 0.5307], ["O", 0.5041, 0.4749, 0.7], ["Sn", 0.0998, 0.764, 0.9008], ["O", 0.256, 0.879, 0.6662], ["Al", 0.0981, 0.05, 0.5391], ["Al", 0.3734, 0.8858, 0.9267], ["Al", 0.7525, 0.965, 0.8252], ["O", 0.3105, 0.3678, 0.5959], ["O", 0.8844, 0.9704, 0.8632], ["O", 0.1971, 0.6937, 0.616], ["Al", 0.0851, 0.787, 0.5976], ["O", 0.7903, 0.2421, 0.5026], ["O", 0.0518, 0.3103, 0.7418], ["Sn", 0.128, 0.2719, 0.864], ["Sn", 0.3266, 0.7807, 0.8126], ["Al", 0.3182, 0.7234, 0.657], ["O", 0.9444, 0.2346, 0.9431], ["O", 0.3846, 0.2889, 0.968], ["Al", 0.795, 0.6529, 0.8675], ["O", 0.305, 0.9433, 0.7967], ["O", 0.6617, 0.1741, 0.9719], ["O", 0.6098, 0.4362, 0.5082], ["O", 0.4469, 0.2444, 0.5413], ["Sn", 0.4604, 0.6268, 0.7286], ["Al", 0.3733, 0.397, 0.9234], ["O", 0.3903, 0.0872, 0.6391], ["O", 0.8285, 0.1648, 0.7096], ["Al", 0.5418, 0.072, 0.8765]]}, "structure_after_r2scan": {"lattice_angstrom": [[11.347, 0.0, 0.0], [0.0, 11.347, 0.0], [0.0, 0.0, 31.32]], "sites_fractional": [["Al", 0.034, 0.0139, 0.4565], ["Ga", 0.2236, 0.2359, 0.4623], ["Al", 0.0171, 0.4978, 0.4537], ["Ga", 0.2929, 0.7701, 0.4477], ["Al", 0.4918, 0.9993, 0.4635], ["Ga", 0.7175, 0.2063, 0.4524], ["Al", 0.5291, 0.5183, 0.4597], ["Ga", 0.7398, 0.7417, 0.4383], ["As", 0.1247, 0.3644, 0.4089], ["As", 0.3698, 0.1273, 0.4151], ["As", 0.1331, 0.8729, 0.4099], ["As", 0.3894, 0.6191, 0.4057], ["As", 0.6244, 0.3692, 0.411], ["As", 0.8788, 0.114, 0.4117], ["As", 0.621, 0.8893, 0.4064], ["As", 0.8853, 0.617, 0.4064], ["Al", 0.9952, 0.2465, 0.3634], ["Ga", 0.2538, 0.0049, 0.3642], ["Al", 0.0046, 0.7515, 0.3626], ["Ga", 0.2519, 0.4992, 0.3636], ["Al", 0.4945, 0.2474, 0.3652], ["Ga", 0.7534, 0.9997, 0.3616], ["Al", 0.5027, 0.754, 0.3616], ["Ga", 0.7487, 0.494, 0.3628], ["As", 0.1246, 0.125, 0.317], ["As", 0.3754, 0.375, 0.317], ["As", 0.1246, 0.625, 0.317], ["As", 0.3754, 0.875, 0.317], ["As", 0.6246, 0.125, 0.317], ["As", 0.8754, 0.375, 0.317], ["As", 0.6246, 0.625, 0.317], ["As", 0.8754, 0.875, 0.317], ["Al", 0.0, 0.0, 0.2717], ["Ga", 0.25, 0.25, 0.2717], ["Al", 0.0, 0.5, 0.2717], ["Ga", 0.25, 0.75, 0.2717], ["Al", 0.5, 0.0, 0.2717], ["Ga", 0.75, 0.25, 0.2717], ["Al", 0.5, 0.5, 0.2717], ["Ga", 0.75, 0.75, 0.2717], ["As", 0.1246, 0.375, 0.2264], ["As", 0.3754, 0.125, 0.2264], ["As", 0.1246, 0.875, 0.2264], ["As", 0.3754, 0.625, 0.2264], ["As", 0.6246, 0.375, 0.2264], ["As", 0.8754, 0.125, 0.2264], ["As", 0.6246, 0.875, 0.2264], ["As", 0.8754, 0.625, 0.2264], ["Al", 0.0, 0.25, 0.1811], ["Ga", 0.25, 0.0, 0.1811], ["Al", 0.0, 0.75, 0.1811], ["Ga", 0.25, 0.5, 0.1811], ["Al", 0.5, 0.25, 0.1811], ["Ga", 0.75, 0.0, 0.1811], ["Al", 0.5, 0.75, 0.1811], ["Ga", 0.75, 0.5, 0.1811], ["As", 0.1246, 0.125, 0.1359], ["As", 0.3754, 0.375, 0.1359], ["As", 0.1246, 0.625, 0.1359], ["As", 0.3754, 0.875, 0.1359], ["As", 0.6246, 0.125, 0.1359], ["As", 0.8754, 0.375, 0.1359], ["As", 0.6246, 0.625, 0.1359], ["As", 0.8754, 0.875, 0.1359], ["Al", 0.9959, 0.0012, 0.0907], ["Ga", 0.25, 0.2567, 0.0873], ["Al", 0.0046, 0.4923, 0.09], ["Ga", 0.2456, 0.7564, 0.0901], ["Al", 0.495, 0.0017, 0.0906], ["Ga", 0.7446, 0.2591, 0.0893], ["Al", 0.4956, 0.4988, 0.087], ["Ga", 0.7504, 0.7538, 0.0903], ["As", 0.1205, 0.3836, 0.0346], ["As", 0.3839, 0.136, 0.0461], ["As", 0.1049, 0.8671, 0.0438], ["As", 0.369, 0.6386, 0.0419], ["As", 0.6115, 0.3636, 0.0399], ["As", 0.8818, 0.1373, 0.0455], ["As", 0.6223, 0.882, 0.0424], ["As", 0.8856, 0.6276, 0.0503], ["Al", 0.0174, 0.222, 0.9904], ["Ga", 0.2288, 0.0192, 0.0158], ["Al", 0.9842, 0.7395, 0.9905], ["Ga", 0.2125, 0.5578, 0.9931], ["Al", 0.5358, 0.2608, 0.9605], ["Ga", 0.7256, 0.0457, 0.0047], ["Al", 0.5305, 0.7261, 0.9979], ["Ga", 0.741, 0.5166, 0.012], ["Al", 0.6879, 0.6823, 0.5192], ["O", 0.8169, 0.3347, 0.5836], ["Sn", 0.463, 0.4346, 0.5478], ["O", 0.0791, 0.0844, 0.6776], ["O", 0.5334, 0.0922, 0.7264], ["Al", 0.3076, 0.078, 0.8292], ["O", 0.8503, 0.0812, 0.629], ["O", 0.235, 0.6485, 0.7922], ["Al", 0.6258, 0.776, 0.7818], ["Sn", 0.4387, 0.4223, 0.6453], ["O", 0.9673, 0.8027, 0.6377], ["Sn", 0.2951, 0.1576, 0.9398], ["O", 0.5719, 0.7417, 0.5463], ["Al", 0.9336, 0.1295, 0.6722], ["Sn", 0.8836, 0.3469, 0.7167], ["O", 0.5255, 0.2936, 0.7739], ["O", 0.2354, 0.3178, 0.5122], ["O", 0.7493, 0.7386, 0.6518], ["Al", 0.3071, 0.6251, 0.8963], ["O", 0.4822, 0.755, 0.6785], ["O", 0.5972, 0.1153, 0.4785], ["O", 0.3176, 0.9898, 0.9634], ["O", 0.6348, 0.6354, 0.4679], ["O", 0.934, 0.4485, 0.5005], ["O", 0.1363, 0.1038, 0.4842], ["Al", 0.4516, 0.3814, 0.7394], ["Sn", 0.1203, 0.6605, 0.7401], ["O", 0.8733, 0.9643, 0.7006], ["O", 0.3703, 0.849, 0.5954], ["Sn", 0.8122, 0.9069, 0.6328], ["O", 0.4127, 0.7099, 0.8608], ["O", 0.9915, 0.9559, 0.5064], ["O", 0.0946, 0.6499, 0.9669], ["O", 0.7508, 0.8036, 0.893], ["Sn", 0.4237, 0.8201, 0.5342], ["O", 0.8419, 0.5062, 0.8583], ["O", 0.462, 0.1034, 0.8263], ["O", 0.5593, 0.4339, 0.6011], ["Al", 0.4165, 0.1388, 0.6914], ["O", 0.114, 0.8773, 0.8481], ["Al", 0.9127, 0.8638, 0.7415], ["O", 0.9487, 0.5377, 0.6073], ["O", 0.9999, 0.86, 0.9419], ["O", 0.8742, 0.718, 0.7248], ["O", 0.3644, 0.5826, 0.5603], ["O", 0.4269, 0.2926, 0.689], ["O", 0.691, 0.079, 0.7867], ["Al", 0.8876, 0.4026, 0.6265], ["Sn", 0.8053, 0.5946, 0.7635], ["Sn", 0.1653, 0.9811, 0.7167], ["O", 0.0103, 0.178, 0.8439], ["Sn", 0.7716, 0.4089, 0.5271], ["O", 0.9891, 0.5999, 0.7846], ["Al", 0.5505, 0.1495, 0.7819], ["O", 0.1261, 0.9376, 0.5816], ["Sn", 0.8222, 0.1462, 0.5677], ["O", 0.3417, 0.5714, 0.646], ["Al", 0.2948, 0.2571, 0.558], ["Al", 0.6354, 0.793, 0.6885], ["O", 0.7919, 0.4258, 0.761], ["O", 0.6766, 0.8694, 0.7397], ["Sn", 0.8635, 0.3809, 0.9071], ["O", 0.7969, 0.9885, 0.9539], ["O", 0.1538, 0.5294, 0.5596], ["O", 0.8286, 0.4786, 0.6733], ["O", 0.3597, 0.4854, 0.8696], ["Sn", 0.7865, 0.1241, 0.9138], ["O", 0.2487, 0.3104, 0.9083], ["O", 0.264, 0.7735, 0.9188], ["O", 0.7933, 0.7829, 0.4961], ["O", 0.2817, 0.6945, 0.7122], ["O", 0.6619, 0.0481, 0.8753], ["Al", 0.8415, 0.8498, 0.9362], ["O", 0.3935, 0.4943, 0.4898], ["O", 0.2473, 0.2146, 0.812], ["Sn", 0.5718, 0.7888, 0.8849], ["O", 0.4219, 0.8582, 0.4679], ["Al", 0.6289, 0.5238, 0.934], ["O", 0.7724, 0.4737, 0.9494], ["O", 0.0724, 0.8364, 0.7389], ["O", 0.47, 0.1627, 0.9184], ["O", 0.1136, 0.5818, 0.4846], ["O", 0.4942, 0.7868, 0.9467], ["O", 0.3159, 0.5412, 0.9445], ["O", 0.1426, 0.4222, 0.8216], ["Sn", 0.7063, 0.0372, 0.721], ["O", 0.2324, 0.1193, 0.5678], ["O", 0.9454, 0.6917, 0.8739], ["O", 0.6556, 0.1245, 0.5716], ["O", 0.9478, 0.2887, 0.6583], ["O", 0.9881, 0.1566, 0.5583], ["O", 0.146, 0.1376, 0.9778], ["O", 0.7562, 0.2688, 0.8817], ["Sn", 0.2802, 0.9941, 0.6115], ["Sn", 0.1765, 0.2371, 0.7542], ["Sn", 0.904, 0.6446, 0.6617], ["O", 0.4665, 0.7655, 0.7752], ["Sn", 0.0206, 0.5432, 0.8462], ["O", 0.6132, 0.6032, 0.9825], ["O", 0.4486, 0.5196, 0.776], ["O", 0.4623, 0.9995, 0.5245], ["Al", 0.8964, 0.8532, 0.5287], ["O", 0.2901, 0.38, 0.7526], ["O", 0.66, 0.9439, 0.6648], ["Sn", 0.0109, 0.0083, 0.8266], ["O", 0.6234, 0.8682, 0.8276], ["O", 0.6378, 0.6178, 0.8891], ["Sn", 0.3062, 0.48, 0.8089], ["O", 0.4504, 0.93, 0.8875], ["O", 0.8773, 0.9247, 0.792], ["O", 0.6406, 0.6633, 0.7361], ["O", 0.7918, 0.5815, 0.5428], ["O", 0.0494, 0.5829, 0.6909], ["Al", 0.2538, 0.5673, 0.6], ["O", 0.8218, 0.9244, 0.5699], ["O", 0.9955, 0.7466, 0.553], ["O", 0.28, 0.7312, 0.5075], ["O", 0.2856, 0.1183, 0.724], ["O", 0.0884, 0.069, 0.768], ["O", 0.0303, 0.4061, 0.8907], ["Sn", 0.9911, 0.5729, 0.5432], ["O", 0.5347, 0.4019, 0.9295], ["Al", 0.2579, 0.5725, 0.5132], ["O", 0.1637, 0.6268, 0.8721], ["O", 0.7393, 0.685, 0.8113], ["O", 0.2448, 0.0921, 0.8806], ["O", 0.8359, 0.7431, 0.9744], ["Al", 0.5468, 0.1292, 0.5338], ["O", 0.504, 0.4887, 0.7003], ["Sn", 0.0919, 0.7723, 0.9005], ["O", 0.2525, 0.8967, 0.6684], ["Al", 0.0952, 0.0599, 0.5404], ["Al", 0.3697, 0.8765, 0.9325], ["Al", 0.7424, 0.9817, 0.8302], ["O", 0.3169, 0.3741, 0.5975], ["O", 0.8688, 0.0099, 0.8665], ["O", 0.193, 0.7075, 0.6182], ["Al", 0.0805, 0.7979, 0.5982], ["O", 0.7823, 0.2448, 0.5063], ["O", 0.0364, 0.3288, 0.7445], ["Sn", 0.1391, 0.2756, 0.8621], ["Sn", 0.3268, 0.7939, 0.8135], ["Al", 0.3207, 0.7448, 0.656], ["O", 0.923, 0.2367, 0.9444], ["O", 0.3798, 0.297, 0.9698], ["Al", 0.7876, 0.6583, 0.8671], ["O", 0.2913, 0.9533, 0.7952], ["O", 0.665, 0.1678, 0.966], ["O", 0.6059, 0.4427, 0.5094], ["O", 0.449, 0.2502, 0.5433], ["Sn", 0.4539, 0.6406, 0.7278], ["Al", 0.3718, 0.4054, 0.9244], ["O", 0.3928, 0.0946, 0.6399], ["O", 0.8177, 0.1799, 0.7112], ["Al", 0.514, 0.0703, 0.878]]}, "definitions": "The barrier for holes is the channel's valence edge less the insulator's, and that for electrons is the insulator's conduction edge less the channel's. By our own rule, the glass's valence edge passes over one filled level for every 20 anions, which in oxides usually puts it 0.2 to 0.7 eV under the highest, and with nitrogen can put it further. Its conduction edge passes over up to as many empty levels that are spread over fewer than ten atoms.", "notes_on_the_results": {"why_null": "Most of this design's stacks have no gap, so charge can cross their interfaces and pin the line-up. The mean barriers are left null, as are those of each stack with no gap."}, "run_times": ["r²SCAN and HSE06 on the channel's crystal in our DFT code (8 atoms): 41 s on 16 vCPUs (AMD EPYC).", "melt, quench and vibrations of the glass with PET-MAD, 6 runs (121 atoms): 2,527 to 3,013 s each on 4 vCPUs (AMD EPYC).", "r²SCAN relaxation of the glass in our DFT code, 6 runs (121 atoms): 102 to 208 s each on 16 vCPUs (AMD EPYC, Intel Xeon).", "levels of the glass in our DFT code, once with HSE06 and twice with dielectric-dependent PBE0, 6 runs (121 atoms): 276 to 430 s each on 16 vCPUs (AMD EPYC, Intel Xeon).", "melt and quench of the insulator on the channel with PET-MAD, 10 runs (243 atoms): 783 to 2,420 s each on 16 vCPUs (AMD EPYC, Intel Xeon).", "r²SCAN relaxation of the stack in our DFT code, 10 runs (243 atoms): 183 to 547 s each on 16 vCPUs (AMD EPYC, Intel Xeon)."]}